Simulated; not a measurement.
{"material": "amorphous Fe₇₃B₁₈Ni₉", "nominal_atomic_percent": {"B": 18.0, "Fe": 73.0, "Ni": 9.0}, "how_its_cells_were_made": "The learned potential PET-OMat-S 1.0 cooled 4 melts of about 100 atoms (starting temperature 2500 to 2800 K) at 69 to 77 K/ps, with its pressure corrected to DFT's, to 45% of their starting temperature, and then to 300 K in a few ps. VASP, in r²SCAN at one k-point, with collinear spin from a ferromagnetic start, then relaxed each glass's atoms and volume at 0 K. So fast a quench leaves more disorder than a real glass has, and the composition may really crystallise or unmix.", "cell": "Number 4 of 4. One cell's values scatter about the glass's.", "atoms_in_the_cell": {"B": 18, "Fe": 73, "Ni": 9}, "structure": {"method": "A learned potential's quench, relaxed in r²SCAN by VASP.", "cubic_cell_side_angstrom": 10.231, "positions_angstrom": {"B": [[0.07, 6.28, 4.9], [0.45, 1.23, 2.89], [3.24, 6.16, 0.45], [9.68, 9.9, 2.56], [8.32, 5.73, 9.11], [3.06, 4.82, 4.23], [7.82, 0.18, 5.08], [4.79, 1.53, 7.62], [4.93, 7.36, 5.16], [0.65, 6.88, 7.84], [3.57, 6.38, 4.83], [7.05, 1.55, 10.11], [8.11, 4.35, 1.71], [7.78, 5.79, 2.55], [9.66, 9.96, 9.7], [5.51, 4.81, 6.65], [0.62, 6.84, 1.91], [1.42, 9.08, 4.6]], "Fe": [[0.31, 7.98, 5.93], [1.5, 3.71, 7.63], [10.05, 2.74, 4.04], [2.61, 5.51, 8.75], [5.0, 7.21, 1.31], [4.47, 3.66, 8.19], [6.24, 8.6, 10.2], [9.33, 5.94, 0.85], [8.17, 2.16, 5.6], [6.21, 1.35, 4.04], [2.47, 7.75, 1.49], [5.24, 8.73, 7.3], [2.32, 8.02, 7.7], [6.97, 5.85, 0.45], [1.7, 3.63, 5.1], [6.6, 6.72, 6.1], [3.98, 8.19, 3.31], [10.1, 7.96, 3.5], [7.96, 9.03, 3.63], [5.82, 4.41, 2.11], [3.76, 5.61, 2.52], [1.81, 6.67, 3.7], [8.31, 6.49, 4.51], [3.34, 1.92, 9.5], [6.91, 2.27, 8.13], [5.41, 0.58, 9.4], [1.62, 9.66, 2.65], [3.88, 7.9, 9.43], [3.38, 10.16, 8.12], [6.75, 4.75, 8.24], [2.91, 2.05, 6.76], [6.5, 0.5, 6.63], [5.88, 9.16, 4.83], [1.53, 10.1, 6.51], [1.87, 3.64, 2.74], [1.1, 3.15, 10.01], [4.02, 0.36, 3.29], [8.04, 10.17, 0.97], [6.68, 7.12, 8.43], [10.12, 8.59, 1.05], [4.89, 5.56, 9.67], [7.42, 4.41, 6.01], [0.94, 1.16, 8.49], [9.85, 3.1, 1.7], [3.14, 8.42, 5.55], [4.31, 6.48, 7.12], [1.8, 9.63, 9.97], [9.73, 4.45, 5.66], [0.41, 2.06, 6.27], [8.05, 8.67, 6.48], [8.97, 6.27, 7.14], [5.31, 5.05, 4.59], [6.21, 6.93, 3.4], [6.0, 9.51, 2.26], [1.19, 7.16, 9.85], [1.74, 6.01, 6.19], [8.44, 1.17, 3.16], [2.49, 1.6, 1.63], [9.17, 3.33, 7.77], [7.61, 9.86, 8.72], [2.01, 1.23, 4.39], [7.7, 3.85, 3.75], [5.52, 2.77, 5.99], [3.54, 3.87, 0.75], [8.66, 7.79, 9.6], [5.03, 1.79, 1.55], [1.48, 5.21, 1.03], [0.07, 5.19, 8.93], [9.93, 5.22, 3.1], [3.93, 9.75, 0.9], [3.55, 4.42, 6.18], [4.07, 2.89, 3.72], [4.22, 0.51, 5.68]], "Ni": [[5.83, 3.28, 10.12], [7.37, 2.45, 1.6], [0.02, 8.85, 8.18], [7.79, 7.73, 1.72], [9.08, 0.59, 7.18], [8.31, 3.87, 9.99], [0.23, 0.86, 0.95], [9.95, 0.05, 4.72], [8.96, 1.63, 9.52]]}}, "density": {"method": "The volume that VASP's r²SCAN gave after the learned potential's quench.", "known_error": "Against 31 measured amorphous metals it was 3% high on average, and its root-mean-square error in a change was 9%.", "g_per_cm3": 7.44}}